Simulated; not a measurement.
{"formula": "Ca2Mg5Si8O22F2", "space_group": "C2/m", "property": "lattice thermal conductivity", "of": {"temperature_K": 300}, "method": {"name": "the phonons' Boltzmann equation with three-phonon, four-phonon and isotope scattering, and wave-like tunnelling between branches, on forces from r²SCAN", "program": "The DFT code, phono3py 4.13 and FourPhonon 1.3, with our own scripts for the force constants", "known_error": "Our test against measurement left out runs that failed such a check."}, "notes": ["An element's sites are numbered in the order in which the structure lists them.", "Wavevectors q are in the reciprocal axes of the conventional cell. After ≡ comes the shortest equivalent one.", "The remaining notes are on the crystal's structure and ground state.", "The gap in r²SCAN is typically 20 to 30% too narrow, by our tests."], "caution": "Some of these results are doubtful; see the notes after them.", "structure": {"cell": {"a": 9.82, "b": 17.998, "c": 5.268, "beta": 104.65}, "sites": [["Ca", "4g", 0, 0.2779, 0], ["Mg", "2c", 0, 0, 0.5], ["Mg", "4g", 0, 0.0883, 0], ["Mg", "4h", 0, 0.1762, 0.5], ["Si", "8j", 0.2111, 0.3289, 0.6957], ["Si", "8j", 0.218, 0.4163, 0.2029], ["O", "4i", 0.3405, 0, 0.7926], ["O", "8j", 0.1124, 0.0848, 0.718], ["O", "8j", 0.1185, 0.1698, 0.2244], ["O", "8j", 0.1354, 0.2512, 0.7081], ["O", "8j", 0.1527, 0.3647, 0.3989], ["O", "8j", 0.1551, 0.3807, 0.9117], ["F", "4i", 0.1017, 0, 0.2121]], "relaxed_in": "r²SCAN", "starting_structure": "a measured one from the Crystallography Open Database"}, "values": {"conductivity_W_per_m_K": null}, "ground_state": {"method": "r²SCAN", "program": "dft", "energy_above_hull_meV_per_atom": 0, "magnetic_order": "none"}, "notes_on_the_results": {"notes": ["The conductivity isn't settled, since the mesh of phonons is too coarse for it.", "The solution itself came to 6.37 W/(m K), as a mean over directions. That and the figures below may be far off, and count as no values. The force constants were fitted to the forces in 70 randomly displaced supercells, with Born charges found by perturbation theory with r²SCAN.", "By direction, the solution came to 4.61 W/(m K) along a, 5.45 along b and 9.48 along c, and its principal values are 4.19, 5.45 and 9.49. The lowest lies 2° from the normal to b and c.", "The heat capacity is 2.35 MJ/(m³ K). In displacements as large as classical thermal motion's, the cubic forces are 13% of the harmonic ones. The strongest bonds set that figure, which says little of a loosely held atom. Over all the modes, most of which carry little heat, the phonons' widths are on average 1.2% of their frequencies. Four-phonon collisions make 8% of the scattering of those that carry the heat.", "Half of the heat is carried by phonons below 86 cm⁻¹, and nine tenths below 269, in a spectrum that reaches 1175 and whose widest gap runs from 808 to 898. Half is carried by free paths of over 34 nm, in modes that hold 0.80% of the heat capacity. Half is carried by phonons that are faster than 3.8 km/s, and half by those that live longer than 7.2 ps. These medians follow whichever modes still carry the heat, so more scattering can raise them. Those figures are of the mean over directions. In the worst one, half of the heat is carried by modes that hold 0.29% of the heat capacity, and the carriers' velocities have a median component that way of 2.6 km/s, and their lifetimes a median of 9.4 ps. In the best, those are 1.2%, 3.0 km/s and 4.7 ps.", "By frequency, in steps of 50 cm⁻¹ from zero, the shares of the heat are 19, 42, 12, 10, 7, 4, 2 and 1%, with 5% above 400. By branch, counted from the lowest at each wavevector, the first 6 carry 23, 21, 15, 7, 2 and 2%, and the other 111 together 30%.", "These are the 8 modes with the largest shares of the heat on this mesh of 126 wavevectors, each with its number of equivalent wavevectors, its frequency, speed and lifetime, and their joint share: branch 3 at q = (0, 1/3, 0), ×2, 50 cm⁻¹, 7.9 km/s, 22 ps, 3.7%; branch 3 at q = (0, 1/3, 1/7), ×4, 90 cm⁻¹, 7.5 km/s, 7.4 ps, 3.2%; branch 1 at q = (0, 1/3, 0), ×2, 24 cm⁻¹, 3.7 km/s, 75 ps, 2.8%; branch 1 at q = (0, 0, 1/7), ×2, 44 cm⁻¹, 4.8 km/s, 22 ps, 2.5%; branch 2 at q = (1/3, 0, −1/7), ×2, 54 cm⁻¹, 4.2 km/s, 25 ps, 2.5%; branch 1 at q = (1/3, 1/3, 0), ×4, 50 cm⁻¹, 3.1 km/s, 25 ps, 2.3%; branch 1 at q = (0, 1/3, 1/7), ×4, 46 cm⁻¹, 3.8 km/s, 20 ps, 2.2%; branch 2 at q = (0, 0, 1/7), ×2, 48 cm⁻¹, 5.0 km/s, 19 ps, 2.2%. The modes nearest Γ also stand for the longer waves that the mesh misses, so their shares, and those of the lowest frequencies, depend on the mesh.", "It would be 10% higher without four-phonon scattering, 1% higher with one isotope of each element, and the same by relaxation times. Tunnelling between modes gives 11% of it, or 0.71 W/(m K), which is left out of the shares of the heat above. Our own correction for the longest sound waves, which phono3py's mesh samples poorly, gives 15% of the conductivity. In grains of 100 nm, whose walls scatter every phonon, it is 4.76 W/(m K), or 75% as much. Of the heat in those grains, tunnelling aside, half is carried below 108 cm⁻¹ and nine tenths below 312, and the lowest three branches carry 47%. With the bulk crystal's tunnelling, the conductivity within such a grain is 3.29 W/(m K) along a, 3.77 along b and 7.59 along c. Tunnelling isn't calculated again for the mean values without four-phonon scattering, with one isotope of each element and in grains, but is held at 0.71 W/(m K).", "By the fitted force constants, the lowest optical mode at Γ is 86 cm⁻¹, with 42% of its kinetic energy on O (18% on O6 and 12% on O5), 28% on Si (15% on Si1 and 13% on Si2) and 27% on Ca; and the lowest mode of the waves that double the cell, at the zone-boundary point q = (1, 0, 0) ≡ (0, 1, 0), is 53 cm⁻¹, moving the atoms mostly along a, with 51% of its kinetic energy on O (15% on O4 and 14% on O5), 28% on Si (18% on Si1), 10% on Ca and 10% on Mg.", "A separate calculation of its harmonic spectrum, by frozen waves, found no imaginary mode at its own wavevectors."]}, "run_times": {"this_property": ["Drawing of randomly displaced supercells: 5 s on 4 vCPUs (AMD EPYC).", "r²SCAN single point, 74 runs: from 12 s (156 atoms, 2 k-points) to 65 s (195 atoms, 6 k-points) on 16 vCPUs, summing to 31 min.", "r²SCAN DFPT permittivity and Born charges with their ground state (39 atoms, 24 k-points, further k-points of its own for the field's response): 40 s on 16 vCPUs (AMD EPYC).", "phono3py and FourPhonon, phonon Boltzmann transport with three-phonon scattering and randomly sampled four-phonon processes, after a fit of force constants to given forces (39 atoms, 126 three-phonon q-points): 15 min on 16 vCPUs (Intel Xeon).", "Together these used 13 vCPU-hours."]}}